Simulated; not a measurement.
{"formula": "BaMg3Ga", "space_group": "P2_1/m", "property": "orbital make-up of the electronic states", "method": {"name": "r²SCAN, with Löwdin's projections of the states", "program": "our DFT code", "known_error": "In our tests on 61 crystals, our DFT code and VASP agreed within 0.05 eV on a centre and 1 point on a share nine times in ten, but another choice of orbitals often changes a share by 10 to 60% of itself, and typically moves a centre by 0.1 eV, or by 0.3 for an early metal's d and 0.7 for a metal's p."}, "notes": ["Our DFT code projects the states on free atoms' orbitals, made orthogonal by Löwdin's method, and our own script averages over energy, so counts and shares are approximate.", "A shell's centre is the mean energy of the middle 80% of its filled states, over all its element's atoms, and its marks are the means around their 10% and 90% points. Its count includes its share of the bonds, so a formally empty shell has one too.", "Energies are from the Fermi level, and states are counted down to −17 eV. A shell may have gaps between its marks, so its centre is a mean and needn't be a level. Weight in a distant band can pull a mark far out, and the centre too.", "Densities of states are of both spins, and are converged to about 5%, except beside narrow peaks and in dips. Those at the Fermi level are averaged over about 0.1 eV, so beside a steep edge they take in its tail.", "The rest of the states lies in shells that aren't named, such as most elements' outer s, or in no orbital, as between the atoms. Most metals' empty p shells aren't projected on, so their neighbours' counts and shares take in part of that weight.", "The empty d shell of Ba is projected on for the shares, and not for the counts.", "The d shell of Ba is wide enough to take in part of the neighbours' states, so its weight at the Fermi level can be too high.", "These states are calculated without spin–orbit coupling, which would split Ba 5p."], "structure": {"cell": {"a": 7.881, "b": 4.654, "c": 7.986, "beta": 108.69}, "sites": [["Ba", "2e", 0.1937, 0.25, 0.1676], ["Mg", "2e", 0.0977, 0.25, 0.6336], ["Mg", "2e", 0.6463, 0.25, 0.109], ["Mg", "2e", 0.6559, 0.25, 0.4787], ["Ga", "2e", 0.4718, 0.25, 0.7364]], "relaxed_in": "r²SCAN", "starting_structure": "a calculated one from the Alexandria database"}, "values": {"filled_shells": {"Ba 5p": {"electrons_per_atom": 6.0, "centre_eV": -14.06, "lower_mark_eV": -14.3, "upper_mark_eV": -13.9}, "Ga 4s": {"electrons_per_atom": 1.7, "centre_eV": -6.15, "lower_mark_eV": -7.4, "upper_mark_eV": -2.5}, "Ga 4p": {"electrons_per_atom": 3.9, "centre_eV": -1.87, "lower_mark_eV": -4.0, "upper_mark_eV": -0.5}}, "states_at_the_fermi_level_per_eV_per_atom": 0.54, "mean_states_per_eV_per_atom_in_ranges_from_the_fermi_level": {"−1.5 to 0 eV": 0.54, "−0.3 to 0 eV": 0.48, "0 to 0.3 eV": 0.46, "0 to 1.5 eV": 0.47}, "shares_at_the_fermi_level_percent": {"Ba 5d": 36, "Ga 4p": 26, "Ga 4s": 1, "the rest": 36}, "states_at_the_fermi_level_per_eV_per_atom_of_its_element": {"Ba 5d": 0.98, "Ga 4s": 0.029, "Ga 4p": 0.71}}, "ground_state": {"method": "r²SCAN", "program": "our DFT code", "energy_above_hull_meV_per_atom": 40, "magnetic_order": "none"}, "notes_on_the_results": {"notes": ["Within 1.5 eV of the Fermi level the density of states, per eV and atom and averaged over about 0.1 eV, is highest (0.71) at −0.95 eV. Within 1.5 eV of the Fermi level it is lowest (0.40) at −1.30 eV."]}, "run_times": {"this_property": ["Our DFT code, r²SCAN single point with density of states, 2 runs (10 atoms, 200 k-points, 1,134-point k-mesh for the density of states): 40 to 42 s each on 16 vCPUs (AMD EPYC).", "Of these, the runs added for the analysis of the shells (methods run: r²SCAN) used 11 vCPU-minutes.", "Of these, the runs added for the analysis of the Fermi level (methods run: r²SCAN) used 11 vCPU-minutes.", "A calculation may also rest on runs that weren't added for it."]}}